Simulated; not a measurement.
{"property": "how strain changes a point defect's energies", "host": "C54 TiSi2", "formula": "TiSi2", "defect": "Al on a site of Si", "symbol": "Al_Si", "method": "Plane-wave PAW DFT, in a supercell of 96 sites with 4×4×4 k-points, Methfessel–Paxton smearing of 0.2 eV and the defect's own symmetry, at 0 K and without vibrations, dispersion or spin–orbit coupling. It started on that site and was rattled and relaxed, and no other site was searched. PBEsol relaxed the atoms to 0.005 eV/Å without strain, and to 0.01 at each strain of the series. r²SCAN and RPBE each moved the atoms again, without strain. Each method has its own lattice and elastic constants, and its cutoff's middle is 390 eV in PBEsol, 450 eV in r²SCAN and 390 eV in RPBE. Each relaxed cell was searched for lower electronic states of that symmetry. A strained one starts from the unstrained structure and magnetic order, so another form may come lower under strain. Dipoles come from the stress less the perfect supercell's, averaged over the defect's own symmetry.", "known_error": "On about 4×4×4 k-points the main method (PBEsol, or RPBE in Fe, Co and Ni) missed 63 measured volumes of solutes and vacancies in elemental metals by just over 25% of their mean size on average, with every clear sign right, which narrowly fails a mark that was set beforehand. It was worst in iron and for both vacancies that were checked, whose contractions came out about twice the measured ones. No compound was checked. The series' departures from straight lines depend on the k-mesh, and are unsure.", "definitions": "Strain and stress are positive in tension. The conventional cell's a lies along x and its b in the plane of x and y, and tensors are listed as xx, yy, zz, yz, xz and xy. The elastic dipole is minus the formation energy's slope in the strain, with the atoms' chemical potentials fixed. The relaxation volume is that energy's slope in the pressure, where 1 Å³ is 6.24 meV/GPa. It's the crystal's change of volume at a fixed number of sites. An atom's listed neighbours are only its nearest, and may leave out bonds that are over about a tenth longer. Under biaxial strain the crystal is a film on the named plane with a free face, and under uniaxial stress a bar along the named direction with free sides, both by linear elasticity.", "notes": ["In this host the slopes under biaxial strain or uniaxial stress may depend on the k-mesh. In three of eight repeats on a finer k-mesh in non-cubic metals, a single defect's slope under biaxial strain or uniaxial stress moved by 12 to 17%, while its volume held."], "host_crystal": {"space_group": "Fddd", "a_b_c_Å": {"PBEsol": [4.761, 8.179, 8.499], "r²SCAN": [4.779, 8.228, 8.52], "RPBE": [4.836, 8.321, 8.611]}, "volume_per_atom_Å3": {"PBEsol": 13.79, "r²SCAN": 13.96, "RPBE": 14.44}, "bulk_modulus_GPa": {"PBEsol": 151, "r²SCAN": 147, "RPBE": 133}, "elastic_constants_in_PBEsol_GPa": {"C11": 336, "C12": 31, "C13": 87, "C22": 338, "C23": 27, "C33": 428, "C44": 76, "C55": 111, "C66": 124}}, "structure_in_PBEsol": {"point_group_within_0.04_Å": "2", "in_words": "One Al has 2 Si at 2.54 Å, 2 Ti at 2.59 Å, 3 Si at 2.71 to 2.72 Å and 3 Ti at 2.78 to 2.79 Å, and lies on a site of Si, which in the perfect crystal has 10 neighbours at a mean 2.65 Å.", "nearest_atoms_Å": ["Al 0.00 0.00 0.00", "Si -1.20 0.66 -2.15", "Si 1.20 0.66 2.15", "Ti -1.21 -0.70 2.18", "Ti 1.21 -0.70 -2.18", "Si 0.00 2.71 0.00", "Si -2.35 -1.37 0.01", "Si 2.35 -1.37 -0.01", "Ti -2.41 1.38 -0.01", "Ti 2.41 1.38 0.01", "Ti 0.00 -2.79 0.00"]}, "Bader_charges_and_volumes_in_PBEsol": "Al +0.89 e and 10.1 Å³; the perfect host's Si -0.54 e and 15.6 Å³; the perfect host's Ti +1.08 e and 10.2 Å³", "elastic_dipole_eV": {"PBEsol": [3.4, 2.2, 5.0, 0.0, -0.2, 0.0], "r²SCAN": [3.3, 2.1, 5.3, 0.0, -0.2, 0.0], "RPBE": [3.2, 2.0, 4.8, 0.0, -0.2, 0.0]}, "relaxation_volume_Å3": {"PBEsol": 3.5, "r²SCAN": 3.6, "RPBE": 3.7}, "slopes_of_the_formation_energy": {"meV_per_%_of_biaxial_strain": {"(0 0 1)": {"PBEsol": -42, "r²SCAN": -41, "RPBE": -39}}, "meV_per_%_of_strain_under_uniaxial_stress": {"[1 0 0]": {"PBEsol": -22, "r²SCAN": -22, "RPBE": -21}}}, "agreement_of_the_methods": "Each of the defect's volumes and slopes has 3 methods. Of the 3 that aren't close to zero, they agree on every sign, and their range is a median 7% of the largest size.", "series_in_PBEsol": {"hydrostatic_pressure": {"volume_change_%": [-1.5, 0.0, 1.5], "pressure_GPa": [2.35, 0.0, -2.19], "defect": {"change_in_formation_energy_meV": [51, 0, -50], "mean_distance_from_Al_to_its_5_nearest_Si_Å": [2.635, 2.648, 2.661]}}, "biaxial_strain_on_(0 0 1)": {"strain_%": [-2.0, -1.0, 0.0, 1.0, 2.0], "stress_GPa": [-7.89, -3.73, 0.0, 3.33, 6.28], "volume_change_per_unit_strain": 1.73, "defect": {"change_in_formation_energy_meV": [92, 44, 0, -41, -82], "mean_distance_from_Al_to_its_5_nearest_Si_Å": [2.614, 2.631, 2.648, 2.665, 2.683]}}, "uniaxial_stress_along_[1 0 0]": {"strain_%": [-1.0, 0.0, 1.0], "stress_GPa": [-3.27, 0.0, 3.06], "volume_change_per_unit_strain": 0.73, "defect": {"change_in_formation_energy_meV": [22, 0, -22], "mean_distance_from_Al_to_its_5_nearest_Si_Å": [2.64, 2.648, 2.657]}}}, "run_times": ["PBEsol relaxation, in the DFT code (96 atoms): 24 s on 32 vCPUs (AMD EPYC).", "PBEsol relaxation and search for lower states of the perfect supercell, in the DFT code (96 atoms): 91 s on 32 vCPUs (AMD EPYC).", "PBEsol relaxation and search for lower states, in the DFT code (96 atoms): 223 s on 32 vCPUs (AMD EPYC).", "PBEsol relaxations and searches for lower states under strain of the perfect supercell, in the DFT code, 3 runs (96 atoms): 197 to 378 s each on 32 vCPUs (AMD EPYC).", "PBEsol relaxations and searches for lower states under strain, in the DFT code, 3 runs (96 atoms): 521 to 1,030 s each on 32 vCPUs (AMD EPYC, Intel Xeon).", "r²SCAN relaxation and search for lower states of the perfect supercell, in the DFT code (96 atoms): 160 s on 32 vCPUs (AMD EPYC).", "r²SCAN relaxation and search for lower states, in the DFT code (96 atoms): 242 s on 32 vCPUs (AMD EPYC).", "RPBE relaxation and search for lower states of the perfect supercell, in the DFT code (96 atoms): 89 s on 32 vCPUs (AMD EPYC).", "RPBE relaxation and search for lower states, in the DFT code (96 atoms): 231 s on 32 vCPUs (AMD EPYC)."]}